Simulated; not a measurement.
{"formula": "CaPbGa4O8", "space_group": "Imm2", "property": "electric field gradients and quadrupole couplings", "method": {"name": "r²SCAN", "program": "dft", "known_error": "In our tests on 74 crystals, 83 quadrupole couplings of various elements lay typically 10% from the measured ones, and within 25% four times in five, though small ones can be far off."}, "notes": ["The gradients are for atoms at rest. Vzz is the tensor's principal value of largest size. A coupling is the size of eQVzz/h, for the isotope's tabulated quadrupole moment Q (Stone, IAEA, INDC(NDS)-0833, 2021). A site's number counts its element's sites in the structure's order.", "Spin–orbit coupling is left out, which can move the gradients at and beside Pb. In our tests it moved some heavy elements' by next to nothing, and Bi's in Bi₂Se₃ by over half.", "We haven't compared a gradient at Pb with measurement, so the known error doesn't cover it.", "The remaining notes are on the crystal's structure and ground state.", "The gap in r²SCAN is typically 20 to 30% too narrow, by our tests.", "With spin–orbit coupling a gap in r²SCAN is usually too narrow, so it needn't be nearer the real one than the gap without."], "caution": "Some of these results are doubtful; see the notes after them.", "values": {"sites": {"Ca": {"Vzz_1e21_V_per_m2": -3.04, "asymmetry": 0.34, "isotope": "43Ca", "quadrupole_coupling_size_MHz": 3.0, "highest_NQR_line_MHz": 0.636}, "Pb": {"Vzz_1e21_V_per_m2": 28.4, "asymmetry": 0.24}, "Ga": {"Vzz_1e21_V_per_m2": -1.98, "asymmetry": 0.49, "Vzz_axis": "at 67° to its shortest bond (to O)", "isotope": "69Ga", "quadrupole_coupling_size_MHz": 8.18, "highest_NQR_line_MHz": 4.25}, "O1": {"Vzz_1e21_V_per_m2": -8.19, "asymmetry": 0.35, "isotope": "17O", "quadrupole_coupling_size_MHz": 5.07, "highest_NQR_line_MHz": 1.49}, "O2": {"Vzz_1e21_V_per_m2": 7.23, "asymmetry": 0.23, "isotope": "17O", "quadrupole_coupling_size_MHz": 4.48, "highest_NQR_line_MHz": 1.33}, "O3": {"Vzz_1e21_V_per_m2": 6.43, "asymmetry": 0.95, "isotope": "17O", "quadrupole_coupling_size_MHz": 3.98, "highest_NQR_line_MHz": 1.06}}}, "structure": {"cell": {"a": 8.076, "b": 9.166, "c": 5.16}, "sites": [["Ca", "2a", 0, 0, 0], ["Pb", "2b", 0, 0.5, 0.4796], ["Ga", "8e", 0.2121, 0.1674, 0.472], ["O", "4c", 0.3109, 0, 0.341], ["O", "4d", 0, 0.1688, 0.3453], ["O", "8e", 0.2054, 0.1639, 0.8281]], "relaxed_in": "r²SCAN", "starting_structure": "a calculated one, made by putting other elements into a structure from the Materials Project or the Crystallography Open Database and relaxing it with the learned potential PET-OMat"}, "ground_state": {"method": "r²SCAN", "program": "dft", "energy_above_hull_meV_per_atom": 19, "magnetic_order": "none"}, "notes_on_the_results": {"notes": ["By Löwdin's projections, Ga's p orbital along the axis of Vzz holds 0.44 electrons, and the two across it 0.43 each on average. These counts move charge from anions to cations, so they compare only between sites with like neighbours, and to about 0.03 electron. In our tests an imbalance of under 0.2 electron followed the gradient poorly.", "Where the asymmetry is near 1, Vzz's sign and axis say little."]}, "run_times": {"this_property": ["r²SCAN single point with electric field gradients (14 atoms, 256 k-points): 31 s on 4 vCPUs (Intel Xeon).", "r²SCAN single point (14 atoms, 256 k-points): 57 s on 4 vCPUs (Intel Xeon).", "Together these used 5.9 vCPU-minutes."]}}